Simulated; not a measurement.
{"formula": "Tl3TaSe2S2", "space_group": "Fmm2", "property": "refractive index and optical absorption", "method": {"name": "r²SCAN with spin–orbit coupling, by independent particles, with the shift that would give HSE06's gap without the coupling, and without excitons, local fields or phonons", "program": "dft", "known_error": "In our tests it missed 15 measured gaps of compounds of Tl, Pb or Bi by 0.4 eV on average, mostly too low, and eight refractive indices were 4% too high."}, "notes": ["Each transition is smeared by 0.1 eV, which limits how well an onset is placed.", "The remaining notes are on the crystal's structure and ground state.", "The gap in r²SCAN+rVV10 is typically 20 to 30% too narrow, by our tests.", "With spin–orbit coupling a gap in r²SCAN+rVV10 is usually too narrow, so it needn't be nearer the real one than the gap without."], "values": {"refractive_index_at_long_wavelengths": 2.75, "electronic_permittivity": 7.54, "refractive_index_at_589_nm": 3.09, "refractive_index_at_589_nm_by_polarisation": {"along a": 3.09, "along b": 3.08, "along c": 3.11}, "birefringence_at_long_wavelengths": 0.017, "birefringence_at_589_nm": 0.037, "abbe_number": null, "onset_of_direct_absorption_at_1_per_μm_eV": 2.49, "onset_above_band_gap_eV": 0.38, "onset_of_direct_absorption_at_10_per_μm_eV": 2.82, "direct_absorption_at_589_nm_per_μm": 0, "efficiency_of_an_ideal_solar_cell_0.5_μm_thick_by_direct_absorption_percent": 11.6}, "structure": {"cell": {"a": 10.621, "b": 11.318, "c": 7.804}, "sites": [["Tl", "4a", 0, 0, 0], ["Tl", "8b", 0.25, 0.25, 0.0539], ["Ta", "4a", 0, 0, 0.5081], ["Se", "8c", 0, 0.1771, 0.3356], ["S", "8d", 0.1716, 0, 0.6799]], "relaxed_in": "r²SCAN+rVV10", "starting_structure": "a calculated one from the Materials Project"}, "ground_state": {"method": "r²SCAN+rVV10", "program": "dft", "energy_above_hull_meV_per_atom": 0, "magnetic_order": "none"}, "notes_on_the_results": {"notes": ["Every transition is moved up by 0.30 eV, which without the coupling would make the least direct gap 2.55 eV, as in HSE06. The coupling narrows r²SCAN's least direct gap by 0.29 eV, to 1.96 eV, which the shift makes 2.26 eV. It narrows r²SCAN's band gap by 0.44 eV, and the same change turns the 2.55 eV in HSE06 into 2.11 eV.", "Some polarisation reaches 1 per μm at 2.44 eV, and at 2.52 eV all of them do, a spread of 0.09 eV. By axis, it is first reached at 2.44 eV along a, 2.52 eV along b and 2.52 eV along c.", "Up to 9 eV, the mean ε₂, smoothed by 0.1 eV, has a peak of 13 at 3.8 eV.", "The mean index rises by 0.4394 from 656 to 486 nm, for an Abbe number of 4.8, which doesn't count, since the crystal absorbs at or near those wavelengths.", "Sunlight (AM1.5G) offers 12.3 mA/cm² above the band gap of 2.11 eV, of which a film 500 nm thick on a mirror, with no reflection at its front, absorbs 7.0 by direct transitions. With only the radiative loss of a perfect absorber with that gap, a film's efficiency would be 11.6%.", "Without the coupling, by the same functional and shift, absorption would reach 1 per μm at 2.80 eV, which is 0.25 eV above its band gap of 2.55 eV; the spread between polarisations would be 0.21 eV; the index at 589 nm would be 2.98; a film's efficiency would be 7.8%."]}, "run_times": {"this_property": ["r²SCAN single point, 2 runs (8 atoms): 15 s (36 k-points) and 32 s (192 k-points) on 4 vCPUs (Intel Xeon).", "r²SCAN single point with band energies, 3 runs (8 atoms, 36 k-points): from 20 s (bands at 15 k-points) to 45 s (bands at 57 k-points) on 4 vCPUs (Intel Xeon), summing to 88 s.", "HSE06 single point with band energies (8 atoms, 45 k-points, bands at 7 k-points): 32 s on 16 vCPUs (Intel Xeon).", "r²SCAN+SOC single point with band energies (8 atoms, 36 k-points, with a search for the band edges over many further k-points): 8 s on 16 vCPUs (AMD EPYC).", "r²SCAN+SOC single point with independent-particle optics (8 atoms, 4×4×4 k-mesh, 16×16×16 k-mesh for the optics, 190 bands): 14 min on 16 vCPUs (Intel Xeon).", "r²SCAN single point with independent-particle optics (8 atoms, 4×4×4 k-mesh, 16×16×16 k-mesh for the optics, 95 bands): 48 s on 16 vCPUs (AMD EPYC).", "r²SCAN single point with independent-particle optics (8 atoms, 72 k-points, 36-point k-mesh for the optics, 95 bands, k·p interpolation between the k-points): 62 s on 4 vCPUs (Intel Xeon).", "Together these used 4.5 vCPU-hours."]}}